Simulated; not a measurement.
{"series": "Ions by the loss of H from AlH₃₋ₙIₙ, in the gas", "what_changes": "the number of H ligands that I replaces, n", "about": "These values are gathered from the members' own records, and the series may have further members that aren't given here. A pair of members is compared in the methods that have both. The methods disagree on it if two put it in opposite orders, each by more than any stated margin, and it's otherwise too close to tell if one is within that margin. Signs are counted likewise. A percentage is null where the mean size is within the margin. Agreement between methods doesn't show that they're right.", "quantities": [{"quantity": "the threshold at 0 K of dissociative attachment, with the electron on what is lost, in eV", "methods_and_checks": ["A threshold is the least energy that an electron has to bring for the parts at rest, with no barrier or resonance calculated, and a negative one means that the step gives out energy. Single points in PySCF, in a triple-zeta basis with diffuse functions (quadruple zeta for CCSD(T)), on ωB97X-D3(BJ) structures, with a shared spin–orbit shift and, unless the value is vertical, zero-point energy. A member may never have been made. Each ion has the lowest form that any start reached. Other isomers weren't searched for, and may lie lower. Thresholds of attachment aren't checked against measurements."], "members": [{"member": "e⁻ + AlH3 → AlH2 + H⁻", "ωB97M-V": 2.88, "PBE0-D3(BJ)": 2.79, "r²SCAN-D4": 2.73, "B2GP-PLYP-D3(BJ)": 3.0, "CCSD(T)": 2.88}, {"member": "e⁻ + AlH2I → AlHI + H⁻", "ωB97M-V": 2.78, "PBE0-D3(BJ)": 2.69, "r²SCAN-D4": 2.63, "B2GP-PLYP-D3(BJ)": 2.88, "CCSD(T)": 2.78}, {"member": "e⁻ + AlHI2 → AlI2 + H⁻", "ωB97M-V": 2.67, "PBE0-D3(BJ)": 2.59, "r²SCAN-D4": 2.53, "B2GP-PLYP-D3(BJ)": 2.76, "CCSD(T)": 2.69}], "agreement": {"margin": 0.05, "all methods": {"on_each_member's_sign": {"agree": 3, "disagree": 0}, "on_each_pair's_order": {"agree": 3, "disagree": 0}}, "PBE0-D3(BJ) against ωB97M-V": {"on_each_member's_sign": {"agree": 3, "disagree": 0}, "on_each_pair's_order": {"agree": 3, "disagree": 0}, "mean_difference": -0.0867, "mean_absolute_difference_as_percent_of_the_mean_size": 3.1, "mean_absolute_difference_in_changes_between_members_as_percent_of_their_mean_size": 4.8}, "r²SCAN-D4 against ωB97M-V": {"on_each_member's_sign": {"agree": 3, "disagree": 0}, "on_each_pair's_order": {"agree": 3, "disagree": 0}, "mean_difference": -0.147, "mean_absolute_difference_as_percent_of_the_mean_size": 5.3, "mean_absolute_difference_in_changes_between_members_as_percent_of_their_mean_size": 4.8}, "B2GP-PLYP-D3(BJ) against ωB97M-V": {"on_each_member's_sign": {"agree": 3, "disagree": 0}, "on_each_pair's_order": {"agree": 3, "disagree": 0}, "mean_difference": 0.103, "mean_absolute_difference_as_percent_of_the_mean_size": 3.7, "mean_absolute_difference_in_changes_between_members_as_percent_of_their_mean_size": 14.3}, "CCSD(T) against ωB97M-V": {"on_each_member's_sign": {"agree": 3, "disagree": 0}, "on_each_pair's_order": {"agree": 3, "disagree": 0}, "mean_difference": 0.00667, "mean_absolute_difference_as_percent_of_the_mean_size": 0.2, "mean_absolute_difference_in_changes_between_members_as_percent_of_their_mean_size": 9.5}}}, {"quantity": "the threshold at 0 K of dissociative ionisation, in eV", "methods_and_checks": ["A threshold is the least energy that an electron has to bring for the parts at rest, with no barrier or resonance calculated, and a negative one means that the step gives out energy. Single points in PySCF, in a triple-zeta basis with diffuse functions (quadruple zeta for CCSD(T)), on ωB97X-D3(BJ) structures, with a shared spin–orbit shift and, unless the value is vertical, zero-point energy. A member may never have been made. Each ion has the lowest form that any start reached. Other isomers weren't searched for, and may lie lower. The check that follows covers only the members that are marked as within it. On 16 measured thresholds of dissociative ionisation (of halomethanes, three hydrides and three carbonyls), ωB97M-V is off by a mean of 0.25 eV (2.1%), which passes the limit of 3% that was set beforehand, as do its trends."], "members": [{"member": "e⁻ + AlH3 → AlH2⁺ + H + 2 e⁻", "ωB97M-V": 10.61, "PBE0-D3(BJ)": 10.59, "r²SCAN-D4": 10.69, "B2GP-PLYP-D3(BJ)": 10.57, "CCSD(T)": 10.69}, {"member": "e⁻ + AlH2I → AlHI⁺ + H + 2 e⁻", "ωB97M-V": 10.58, "PBE0-D3(BJ)": 10.5, "r²SCAN-D4": 10.58, "B2GP-PLYP-D3(BJ)": 10.47, "CCSD(T)": 10.61}, {"member": "e⁻ + AlHI2 → AlI2⁺ + H + 2 e⁻", "ωB97M-V": 10.58, "PBE0-D3(BJ)": 10.45, "r²SCAN-D4": 10.51, "B2GP-PLYP-D3(BJ)": 10.39, "CCSD(T)": 10.56}], "agreement": {"margin": 0.05, "all methods": {"on_each_member's_sign": {"agree": 3, "disagree": 0}, "on_each_pair's_order": {"agree": 0, "disagree": 0, "too_close_to_tell": 3}}, "PBE0-D3(BJ) against ωB97M-V": {"on_each_member's_sign": {"agree": 3, "disagree": 0}, "on_each_pair's_order": {"agree": 0, "disagree": 0, "too_close_to_tell": 3}, "mean_difference": -0.0767, "mean_absolute_difference_as_percent_of_the_mean_size": 0.7, "mean_absolute_difference_in_changes_between_members_as_percent_of_their_mean_size": null}, "r²SCAN-D4 against ωB97M-V": {"on_each_member's_sign": {"agree": 3, "disagree": 0}, "on_each_pair's_order": {"agree": 0, "disagree": 0, "too_close_to_tell": 3}, "mean_difference": 0.00333, "mean_absolute_difference_as_percent_of_the_mean_size": 0.5, "mean_absolute_difference_in_changes_between_members_as_percent_of_their_mean_size": null}, "B2GP-PLYP-D3(BJ) against ωB97M-V": {"on_each_member's_sign": {"agree": 3, "disagree": 0}, "on_each_pair's_order": {"agree": 0, "disagree": 0, "too_close_to_tell": 3}, "mean_difference": -0.113, "mean_absolute_difference_as_percent_of_the_mean_size": 1.1, "mean_absolute_difference_in_changes_between_members_as_percent_of_their_mean_size": null}, "CCSD(T) against ωB97M-V": {"on_each_member's_sign": {"agree": 3, "disagree": 0}, "on_each_pair's_order": {"agree": 0, "disagree": 0, "too_close_to_tell": 3}, "mean_difference": 0.03, "mean_absolute_difference_as_percent_of_the_mean_size": 0.4, "mean_absolute_difference_in_changes_between_members_as_percent_of_their_mean_size": null}}}, {"quantity": "the threshold at 0 K of dissociative attachment, with the electron on what remains, in eV", "methods_and_checks": ["A threshold is the least energy that an electron has to bring for the parts at rest, with no barrier or resonance calculated, and a negative one means that the step gives out energy. Single points in PySCF, in a triple-zeta basis with diffuse functions (quadruple zeta for CCSD(T)), on ωB97X-D3(BJ) structures, with a shared spin–orbit shift and, unless the value is vertical, zero-point energy. A member may never have been made. Each ion has the lowest form that any start reached. Other isomers weren't searched for, and may lie lower. Thresholds of attachment aren't checked against measurements."], "members": [{"member": "e⁻ + AlH3 → AlH2⁻ + H", "ωB97M-V": 2.53, "PBE0-D3(BJ)": 2.38, "r²SCAN-D4": 2.48, "B2GP-PLYP-D3(BJ)": 2.58, "CCSD(T)": 2.48}, {"member": "e⁻ + AlH2I → AlHI⁻ + H", "ωB97M-V": 1.59, "PBE0-D3(BJ)": 1.5, "r²SCAN-D4": 1.64, "B2GP-PLYP-D3(BJ)": 1.64, "CCSD(T)": 1.6}, {"member": "e⁻ + AlHI2 → AlI2⁻ + H", "ωB97M-V": 0.67, "PBE0-D3(BJ)": 0.64, "r²SCAN-D4": 0.8, "B2GP-PLYP-D3(BJ)": 0.73, "CCSD(T)": 0.76}], "agreement": {"margin": 0.05, "all methods": {"on_each_member's_sign": {"agree": 3, "disagree": 0}, "on_each_pair's_order": {"agree": 3, "disagree": 0}}, "PBE0-D3(BJ) against ωB97M-V": {"on_each_member's_sign": {"agree": 3, "disagree": 0}, "on_each_pair's_order": {"agree": 3, "disagree": 0}, "mean_difference": -0.09, "mean_absolute_difference_as_percent_of_the_mean_size": 5.6, "mean_absolute_difference_in_changes_between_members_as_percent_of_their_mean_size": 6.5}, "r²SCAN-D4 against ωB97M-V": {"on_each_member's_sign": {"agree": 3, "disagree": 0}, "on_each_pair's_order": {"agree": 3, "disagree": 0}, "mean_difference": 0.0433, "mean_absolute_difference_as_percent_of_the_mean_size": 4.8, "mean_absolute_difference_in_changes_between_members_as_percent_of_their_mean_size": 9.7}, "B2GP-PLYP-D3(BJ) against ωB97M-V": {"on_each_member's_sign": {"agree": 3, "disagree": 0}, "on_each_pair's_order": {"agree": 3, "disagree": 0}, "mean_difference": 0.0533, "mean_absolute_difference_as_percent_of_the_mean_size": 3.3, "mean_absolute_difference_in_changes_between_members_as_percent_of_their_mean_size": 0.5}, "CCSD(T) against ωB97M-V": {"on_each_member's_sign": {"agree": 3, "disagree": 0}, "on_each_pair's_order": {"agree": 3, "disagree": 0}, "mean_difference": 0.0167, "mean_absolute_difference_as_percent_of_the_mean_size": 3.1, "mean_absolute_difference_in_changes_between_members_as_percent_of_their_mean_size": 7.5}}}]}